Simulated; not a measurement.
{"what": "the F 1s, Al 2p and O 1s XPS lines at a defect", "defect": "a vacancy of O", "passivant": "F", "place": "0.6 Å into the amorphous Al₂O₃ from interface 1, amorphous InGaZnO₄ under amorphous Al₂O₃", "stack": "amorphous Al₂O₃ on amorphous InGaZnO₄", "series": ["XPS lines: F at the O vacancy of amorphous Al₂O₃ in a stack of amorphous Al₂O₃ on amorphous InGaZnO₄, by its depth at interface 1, amorphous InGaZnO₄ under amorphous Al₂O₃"], "model": "The clean cell has 270 atoms and is 11.0 × 11.0 Å in the plane. It repeats 14 Å of amorphous InGaZnO₄ and 11 Å of amorphous Al₂O₃, with no vacuum. The periodic stack has 14 Å of amorphous InGaZnO₄ and 11 Å of amorphous Al₂O₃, with two abrupt interfaces and no hydrogen. Both glasses were melted and quenched together, with walls to keep their cations from mixing, on the learned potential NEP89, and then annealed on the learned potential PET-MAD, while a restraint kept the layers from polarising along the normal. This one was chosen from 8 that r²SCAN relaxed, by their energies, gaps, built-in fields and odd coordinations. r²SCAN aged it by keeping whichever of 630 local disturbances lowered it, and relaxed its atoms and its period at a fixed area. The disorder of so small a cell leaves a built-in field of about 0.4 V/nm in the amorphous InGaZnO₄, in r²SCAN. It is one model of many possible local structures.", "method": "XPS binding energies by ΔSCF in VASP 6.6.1, with plane waves to 420 eV and PAW potentials, in the screened hybrid HSE06, the meta-GGA r²SCAN and the GGA PBEsol, each self-consistent. A binding energy is the total energy with one core electron taken from one atom, less the ground state's, with the atoms held. The valence electrons relax about the hole. The hole is spherical and has no spin, and the other core electrons are frozen, so there are no multiplets, spin–orbit splittings, satellites or widths. The structures were relaxed beforehand in our DFT code's HSE06. The runs have the one k-point (¼, ¼, ¼). The electron leaves the cell, and the hole's periodic images are removed by this study's own solution of Komsa and Pasquarello's model, with the layers' calculated optical permittivities. That leaves a lone hole at its nearest interface, with the thick layer on each side going on for ever, and with any layer of under 8.5 Å between them as it is. No layer has free carriers. The defect has the lowest form that a search found near its site, from starts that were built by rule or proposed by learned potentials. It's named as it was built, and its bonds show what it became. Only a few of the added and near atoms have a hole. Most near ones were picked for a bond to an added atom or for the largest change of their potential in our DFT code, so they aren't typical. Each charge has the spin that a search for lower electronic states found in our DFT code, and keeps it with the hole. Of the charges that stayed at the defect, those given are up to three that HSE06 has lowest as the Fermi level crosses the upper half of the gap of amorphous InGaZnO₄, with the one at its top, and the neutral one of a bare O vacancy. None under −4 was tried, and those over +4 only for some impurities and added protons. The defect's own images are removed by that model too, with static permittivities, and its cell is lined up with the clean stack at the far atoms. The PAW files are Al_GW, F, Ga_d, In_d, O and Zn. VASP's warning from BRMIX comes once, as a charged cell's run starts from neutral atoms' densities, and is harmless there. Where mixing didn't settle, a run went on by direct minimisation, and any error from FEXCP is that first try's.", "known_errors": "Against measurements, this study's HSE06 values (r²SCAN's at metals) were off on average by 0.32 eV (28.4%) in 55 shifts of atoms at interfaces or defects (with the right sign in 50 of the 51 of 0.3 eV or more), 0.33 eV (12.1%) in 16 shifts between layers (with the right sign in 16 of the 16 of 0.3 eV or more) and 0.42 eV (42% of a typical shift of 1 eV) in 38 lines counted from another element's or from a metal's Fermi level. Our marks are 25% with nine right signs in ten for each of the first two groups, and 0.5 eV for the third. By those, the first misses. Without GeO₂'s values, whose miss led us to change Ge's PAW file, the first group was 0.29 eV (26.6%) off, and the first misses. 49 more measured values have no calculated one. A measured peak's assignment to a bonding is itself often inferred, and some were measured on another shell, as Ga's and Ge's 3d. Of the shifts in the first two groups, O's 12 were 0.50 eV (32.1%) off. As a test of the frozen core, HSE06's shifts between gas molecules were set against all-electron ΔSCF in PySCF: F 1s was, on average over 9 shifts, 0.05 eV (3%) off, mostly too large; Al 2p was, on average over 2 shifts, 0.15 eV (12%) off; O 1s was, on average over 15 shifts, 0.02 eV (1%) off. In r²SCAN, a cell of twice the area moved six shifts in three clean stacks by up to 0.04 eV (4% of a shift of 1 eV), and a 4 × 4 mesh of k-points by up to 0.01. A shift between two layers includes this model's interface dipole. Its error can only be judged from the band offsets, which have the functional's own error too. In our DFT code's HSE06 its barrier for holes from amorphous InGaZnO₄ into amorphous Al₂O₃, as a mean over its interfaces, is 1.21 eV (127%) under one laboratory's measurement, and has the opposite sign, so which side's band edge is the higher is probably wrong here. Over this study's defects the size checks average 0.02, 0.03 and 0.07 eV at charges 0, ±1 and ±2 (about 9, 3 and 6% of the initial-state changes), though far-reaching forms have none. At ±3 and ±4, where few have one, the correction for the defect's images averages 0.4 eV (25%). No higher charge has one, so those are the least sure. ", "notes": ["With the defect in charge +1, 4 bonds beyond the defect's own atoms have formed or broken, so the changes include a rearrangement of the stack."], "conventions": "A shift is positive where the binding energy is higher, and counts from a layer's mean line in the clean stack: Al 2p and O 1s from that of the amorphous Al₂O₃ and O 1s from that of the amorphous InGaZnO₄. A mean line is that of the layer's regular inner atoms, with their mean initial state and the mean screening of up to three of them. A shift's initial-state part is that of the core's Kohn–Sham level in the ground state, and its final-state part is the rest, which comes from how the hole is screened. Where both layers have an element, each atom's shift counts from the layer in which it lies. No shift between the two layers is given, since this model's interface dipole is probably far from a real stack's. Each binding energy is calculated as a difference from the same line in a gas, and put on an absolute scale by the measured F 1s at 694.23 eV in HF (as given in Huang, J. Chem. Theory Comput., 20, 7990, 2024), Al 2p at 79.33 eV in Al(C₅H₇O₂)₃ (as given in Schaaf, Lawrence Berkeley Laboratory preprint LBL-4176, 1975, on an old scale that is probably about 0.2 eV low) and O 1s at 539.9 eV in H₂O (as given in Huang, J. Chem. Theory Comput., 20, 7990, 2024). A shift uses no measured value. The valence edge of amorphous InGaZnO₄ is its bulk's, at the layer's middle in the clean stack, in each functional's own bands, and a crystal's includes spin–orbit coupling. Its distance from this cell's last filled level is our DFT code's, with r²SCAN's for PBEsol. A measurement from the Fermi level is higher by that level's height over the edge. An IAO charge is an atom's charge in our DFT code's intrinsic atomic orbitals, in HSE06, without the hole. Atoms keep their numbers in the clean stack. A depth counts from the plane that divides two layers, which an interface's own atoms can lie on either side of. Interface 1 is amorphous InGaZnO₄ under amorphous Al₂O₃. Interface 2 is amorphous InGaZnO₄ over amorphous Al₂O₃. Added atoms follow the last. A change is an atom's binding energy with the defect, less its own in the clean stack. Places in Å count from the defect's centre, with z across the layers.", "mean_lines_of_the_clean_stack": [{"line": "O 1s", "layer": "amorphous InGaZnO₄", "inner_atoms": 45, "of_which_a_hole_counts_in_the_mean": 3, "shift_eV": "the zero", "O 1s binding energy from the valence edge of amorphous InGaZnO₄, eV": {"HSE06": 527.74, "r²SCAN": 528.57, "PBEsol": 528.93}, "standard_deviation_of_their_initial_state_shifts_in_PBEsol_eV": 0.34, "slope_of_the_layer's_initial_state_shifts_along_z_in_PBEsol_eV_per_nm": -0.08, "part of the line that is screening by the other layers, in the continuum model, eV": 0.02}, {"line": "Al 2p", "layer": "amorphous Al₂O₃", "inner_atoms": 25, "of_which_a_hole_counts_in_the_mean": 3, "shift_eV": "the zero", "Al 2p binding energy on a scale that puts the mean O 1s line of the amorphous Al₂O₃ at 531 eV, eV": {"HSE06": 74.56, "r²SCAN": 74.51, "PBEsol": 74.42}, "standard_deviation_of_their_initial_state_shifts_in_PBEsol_eV": 0.38, "slope_of_the_layer's_initial_state_shifts_along_z_in_PBEsol_eV_per_nm": 0.22, "part of the line that is screening by the other layers, in the continuum model, eV": -0.04}, {"line": "O 1s", "layer": "amorphous Al₂O₃", "inner_atoms": 40, "of_which_a_hole_counts_in_the_mean": 3, "shift_eV": "the zero", "standard_deviation_of_their_initial_state_shifts_in_PBEsol_eV": 0.42, "slope_of_the_layer's_initial_state_shifts_along_z_in_PBEsol_eV_per_nm": 0.22, "part of the line that is screening by the other layers, in the continuum model, eV": -0.05}], "the_same_atoms_in_the_clean_stack": [{"atom": "Al179", "place": "0.1 Å into the amorphous InGaZnO₄ from interface 1", "bonds_angstrom": {"O112": 1.763, "O62": 1.83, "O134": 1.879, "O106": 1.894, "O216": 1.895}, "iao_charge": 1.26, "Al 2p shift, eV": {"HSE06": -0.54, "r²SCAN": -0.55, "PBEsol": -0.54}, "parts_of_PBEsol's_shift_eV": {"initial_state": -0.35, "final_state": -0.19}}, {"atom": "O204", "place": "0.1 Å into the amorphous Al₂O₃ from interface 1", "bonds_angstrom": {"Al149": 1.766, "Al172": 1.794, "Ga8": 1.801}, "bond_angles_degrees": [107, 116, 134], "iao_charge": -0.86, "O 1s shift, eV": {"HSE06": -0.64, "r²SCAN": -0.66, "PBEsol": -0.63}, "parts_of_PBEsol's_shift_eV": {"initial_state": -0.46, "final_state": -0.17}}], "with_the_defect": [{"charge": "+1", "net_spin_moment_mu_B": 0, "Fermi levels at which our DFT code's HSE06 has it lowest of the charges that stayed at the defect, in eV over the valence edge of amorphous InGaZnO₄ where that layer comes nearest, in a gap of 2.62 eV": [0.0, 2.62], "place": "0.7 Å into the amorphous Al₂O₃ from interface 1", "new_bonds_angstrom": {"O82–Al176": 2.17, "Al149–O246": 1.81, "Al171–F271": 1.89, "Al179–F271": 1.91}, "broken_bonds_angstrom": {"O82–Al149": 3.09, "Al188–O229": 2.56}, "atoms_with_a_hole": [{"atom": "F271", "which": "added", "place": "0.7 Å into the amorphous Al₂O₃ from interface 1", "bonds_angstrom": {"Al171": 1.89, "Al179": 1.911}, "bond_angles_degrees": [135], "iao_charge": -0.5, "F 1s binding energy on a scale that puts the mean O 1s line of the amorphous Al₂O₃ at 531 eV, eV": {"HSE06": 685.95, "r²SCAN": 686.03, "PBEsol": 685.79}}, {"atom": "Al179", "which": "bonded to the added F", "place": "0.2 Å into the amorphous InGaZnO₄ from interface 1", "bonds_angstrom": {"O112": 1.759, "O62": 1.805, "O216": 1.852, "O106": 1.856, "F271": 1.911}, "iao_charge": 1.3, "Al 2p shift, eV": {"HSE06": 0.09, "r²SCAN": 0.05, "PBEsol": 0.0}, "parts_of_PBEsol's_shift_eV": {"initial_state": 0.13, "final_state": -0.13}, "change_eV": {"HSE06": 0.62, "r²SCAN": 0.6, "PBEsol": 0.54}, "parts_of_PBEsol's_change_eV": {"initial_state": 0.48, "final_state": 0.06}}, {"atom": "O204", "which": "3.2 Å from the defect's centre", "place": "0.1 Å into the amorphous Al₂O₃ from interface 1", "bonds_angstrom": {"Al149": 1.692, "Al172": 1.825, "Ga8": 1.839}, "bond_angles_degrees": [105, 124, 131], "iao_charge": -0.85, "O 1s shift, eV": {"HSE06": 0.17, "r²SCAN": 0.12, "PBEsol": 0.08}, "parts_of_PBEsol's_shift_eV": {"initial_state": 0.23, "final_state": -0.15}, "change_eV": {"HSE06": 0.81, "r²SCAN": 0.79, "PBEsol": 0.71}, "parts_of_PBEsol's_change_eV": {"initial_state": 0.69, "final_state": 0.02}}], "near_atoms_angstrom": {"F271": [0.0, 0.0, 0.0], "Al171": [0.53, -0.34, 1.78], "Al179": [-1.67, 0.18, -0.91], "O106": [-1.55, -1.66, -1.09], "O62": [-1.9, 1.67, 0.09], "O210": [-0.42, 1.21, 2.25], "O229": [1.16, -1.99, 1.35], "O82": [2.35, 0.34, 1.47], "O112": [-1.12, 0.66, -2.51], "O205": [-1.25, -1.14, 2.29], "In25": [-0.07, -2.88, -0.16], "Al182": [-0.72, 2.56, 1.12], "O204": [2.78, -1.38, -0.63], "Al149": [2.78, 0.03, -1.57], "O105": [2.33, 1.68, -1.51], "In31": [-0.03, -0.97, -3.21], "Al154": [-2.04, 0.36, 2.69]}, "PBEsol's initial-state changes of the near atoms' lines, with no hole, eV": {"Al171 2p": 0.34, "Al179 2p": 0.48, "O106 1s": 0.32, "O62 1s": 0.26, "O210 1s": 0.2, "O229 1s": 0.14, "O82 1s": 0.08, "O112 1s": 0.54, "O205 1s": 0.14, "In25 3d": 0.14, "Al182 2p": 0.23, "O204 1s": 0.69, "Al149 2p": 0.4, "O105 1s": 0.46, "In31 3d": 0.42, "Al154 2p": 0.19}}], "agreement_of_the_functionals_on_the_changes": {"margin": 0.1, "all methods": {"on_each_atom's_sign": {"agree": 2, "disagree": 0}, "on_each_pair's_order": {"agree": 1, "disagree": 0}}, "r²SCAN against HSE06": {"on_each_atom's_sign": {"agree": 2, "disagree": 0}, "on_each_pair's_order": {"agree": 1, "disagree": 0}, "mean_difference": -0.02, "mean_absolute_difference_as_percent_of_the_mean_size": 2.8, "mean_absolute_difference_in_changes_between_atoms_as_percent_of_their_mean_size": 0.0}, "PBEsol against HSE06": {"on_each_atom's_sign": {"agree": 2, "disagree": 0}, "on_each_pair's_order": {"agree": 1, "disagree": 0}, "mean_difference": -0.09, "mean_absolute_difference_as_percent_of_the_mean_size": 12.6, "mean_absolute_difference_in_changes_between_atoms_as_percent_of_their_mean_size": 10.5}}, "median minutes for one hole on 32 CPUs, with each functional starting from the last one's orbitals": {"PBEsol": 7.6, "r²SCAN": 5.8, "HSE06": 61.6}, "run_times": ["single points of the ground state in VASP, in PBEsol, then r²SCAN, then HSE06, 2 runs (270 atoms): 4,376 to 6,063 s each on 32 vCPUs (AMD EPYC).", "single points with a core hole in VASP, in PBEsol, then r²SCAN, then HSE06, 14 runs (270 atoms): 3,153 to 8,145 s each on 32 vCPUs (AMD EPYC, Intel Xeon)."]}